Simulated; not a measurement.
{"formula": "Ba4ONF2", "space_group": "P2/m", "property": "optical response and colour of a metal", "method": {"name": "r²SCAN", "program": "dft", "known_error": "In our tests on 21 metals, its reflectance near 633 nm missed the measured one by 4 percentage points in the median, but by 19 to 28 in copper, TiN and AuAl₂, and in an earlier test by 38 in VN."}, "notes": ["The spectrum is that of independent particles, without local fields or spin–orbit coupling. The free electrons' damping isn't calculated, but taken as 0.1 eV. The transitions between bands are smeared by 0.1 eV, and their lifetimes, which would smooth peaks and dips, are left out.", "A reflectance is a flat surface's at normal incidence, and the colour is that of its mirror reflection in daylight. They and ε are means over polarisations. The film is free-standing and has that mean ε, and the sunlight is AM1.5G. The sphere is far smaller than the wavelength, and a value for a range is a mean over photon energy. The dip is the lowest clear local minimum from 390 to 750 nm, and its place is only rough.", "The lowest plasmon is taken as the first energy at which ε₁ rises through zero with an ε₂ under 2, or under 5 if that zero is sharp. The strongest peak of energy loss can lie far higher."], "structure": {"cell": {"a": 6.81, "b": 3.952, "c": 6.898, "beta": 109.14}, "sites": [["Ba", "2m", 0.2566, 0, 0.7667], ["Ba", "2n", 0.2462, 0.5, 0.2294], ["O", "1a", 0, 0, 0], ["N", "1e", 0.5, 0.5, 0], ["F", "1f", 0, 0.5, 0.5], ["F", "1g", 0.5, 0, 0.5]], "relaxed_in": "r²SCAN", "starting_structure": "a calculated one from the Alexandria database"}, "values": {"unscreened_plasma_energy_of_free_electrons_eV": 3.38, "polarisation_of_plasmon_and_onset": "none, as they are those of the mean ε", "lowest_plasmon_eV": 1.57, "interband_onset_eV": null, "width_of_clear_window_above_plasmon_eV": 0.8, "reflectance_percent": {"450 nm": 11, "550 nm": 7, "633 nm": 3, "650 nm": 3}, "permittivity_at_633_nm": {"ε1": 1.7, "ε2": 0.64}, "dip_in_reflectance": {"wavelength_nm": 660, "reflectance_percent": 3}, "interband_ε2": {"0.5 eV": 0.63, "0.75 eV": 0.22, "1 eV": 0.28, "1.25 eV": 0.46, "1.5 eV": 0.73, "2 eV": 0.49, "3 eV": 1.5, "5 eV": 3.1}, "colour_CIELAB": {"L*": 32, "a*": -8, "b*": -12, "C*": 15}, "sunlight_absorbed_by_an_opaque_piece_percent": 66, "daylight_through_a_10_nm_film_percent": 90, "width_of_hyperbolic_range_eV": 0.0, "absorption_of_a_small_sphere_in_water_um2_per_um3": {"400 to 700 nm": 7.1, "700 to 1350 nm": 32}, "mean_interband_ε2_from_800_to_2500_nm": 0.4}, "ground_state": {"method": "r²SCAN", "program": "dft", "energy_above_hull_meV_per_atom": 69, "magnetic_order": "none"}, "notes_on_the_results": {"notes": ["With the transitions between bands, the lowest plasmon lies at 1.57 eV, where the mean ε₁ rises through zero and ε₂, with the free electrons' part, is 1.1.", "Up to 8 eV, the mean ε₂ of the transitions between bands has 5 peaks, of which the lowest in energy and the most prominent are 0.76 at 1.6 eV, 2.4 at 3.7 eV, 4.1 at 5.7 eV and 4.5 at 7.3 eV. It is already over 1 at 0.3 eV, the lowest energy that is looked at, so no onset is given. But it falls under 1 higher up. Counting only energies below 5 eV, it stays there longest from 0.44 eV, and that stretch ends at 2.37 eV. It stays under 1 from the plasmon up to 2.37 eV, which is a clear window of 0.80 eV.", "Between 0.5 and 5 eV, a small sphere of it in water absorbs with its most prominent peak at 1.17 eV, where its cross-section for each volume is 108 μm² per μm³ and ε is −3.2 + 0.97i for the polarisation that absorbs most. The sphere's plasmon needs ε₁ near −3.5 and a small ε₂.", "From 1.51 eV to 1.60 eV, ε₁ is negative for one polarisation and positive for another. But to count as hyperbolic it has to be larger in size than ε₂ in both, and no such range is 0.05 eV wide. Within that stretch it comes nearest at 1.57 eV, where ε is −0.18 + 0.89i along b and 0.29 + 1.3i at 14° from c."]}, "run_times": {"this_property": ["r²SCAN single point with independent-particle optics (8 atoms, 336 k-points, 168-point k-mesh for the optics, 104 bands, k·p interpolation between the k-points): 52 s on 4 vCPUs (AMD EPYC)."]}}